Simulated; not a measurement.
{"formula": "CuAlTe2", "space_group": "I-42d", "property": "point defect", "of": {"defect": "Al vacancy"}, "method": {"name": "r²SCAN+rVV10 supercell at one k-point, searched from several starting structures in PBEsol, corrected for its size, and set against HSE06's band edges", "program": "VASP 6.6.1, with our DFT code for the band edges and the permittivity, and pydefect 0.10.1 for the correction", "known_error": "This sort of defect wasn't checked systematically, but donors' levels deeper than 0.1 eV were 0.4 eV from measured ones on average, and anion vacancies' 0.6 eV; formation energies were 0.5 eV off for Schottky and Frenkel pairs, nearly all in halides, and a like calculation of neutral oxygen vacancies was 0.8 eV off."}, "notes": ["Charges from +1 to −3 were calculated, in a supercell of 48 atoms whose images lie 11.2 Å apart. There, at one mean-value k-point, away from Γ, VASP relaxed 24 defect structures with PBEsol, and then, with r²SCAN+rVV10, the best at each charge that the defect held. A relaxation stops, often at its first step in the second functional, once it is predicted to gain under 4 meV more in the first or 8 meV in the second, and that gain is counted. One that runs out of steps may have up to 50 meV left. The size correction (after Kumagai and Oba) uses a static permittivity of 9.9 to 10.3 by axis.", "At a charge of −1 or above, the vacancy's holes can bond the anions around it in many ways. So further starting structures brought those anions together, or moved one towards the empty site. The most promising new structures, if any, were also relaxed in r²SCAN+rVV10, and count where it finds them clearly lower. A still lower one isn't ruled out.", "The remaining notes are on the crystal's structure and ground state.", "r²SCAN+rVV10 puts Cu's and Ag's filled d levels too high, so such a compound's gap is typically 0.6 to 1.1 eV too narrow, and can close.", "With spin–orbit coupling a gap in r²SCAN+rVV10 is usually too narrow, so it needn't be nearer the real one than the gap without."], "caution": "Some of these results are doubtful; see the notes after them.", "values": {"host_band_gap_eV": 2.26, "stable_charges": [0, -1, -2, -3], "further_charges_may_be_stable": true, "transition_levels": [{"charges": "0/-1", "above_valence_band_eV": null, "below_conduction_band_eV": null}, {"charges": "-1/-2", "above_valence_band_eV": null, "below_conduction_band_eV": null}, {"charges": "-2/-3", "above_valence_band_eV": null, "below_conduction_band_eV": null}], "formation_energy_with_fermi_level_at_valence_band_top_eV": {"0": null, "-1": null, "-2": null, "-3": 3.9}, "formation_energy_with_fermi_level_in_mid_gap_eV": 0.51, "growth_for_these_energies": {"favours_the_defect": "most", "chemical_potentials_from_elements_at_0_K_eV": {"Al": -1.45}, "in_equilibrium_with": ["elemental Te", "solid CuTe from the Materials Project"]}, "opposite_growth": {"chemical_potentials_from_elements_at_0_K_eV": {"Al": -0.65}, "in_equilibrium_with": ["solid CuAl₅Te₈ (structure by analogy)", "solid Cu₃Al from the Materials Project"], "adds_to_formation_energy_eV": 0.81}, "unpaired_electrons": {"0": 1, "-1": 2, "-2": 1, "-3": 0}}, "structure": {"cell": {"a": 6.014, "c": 11.955}, "sites": [["Cu", "4a", 0, 0, 0], ["Al", "4b", 0, 0, 0.5], ["Te", "8d", 0.2408, 0.25, 0.125]], "relaxed_in": "r²SCAN+rVV10", "starting_structure": "a calculated one from the Materials Project"}, "ground_state": {"method": "r²SCAN+rVV10", "program": "our DFT code", "energy_above_hull_meV_per_atom": 0, "magnetic_order": "none"}, "notes_on_the_results": {"notes": ["Aligned by the mean electrostatic potential, HSE06's valence-band top lies 0.48 eV below r²SCAN+rVV10's, and its conduction-band bottom 0.07 eV above r²SCAN+rVV10's, whose gap is 1.71 eV with the supercell's settings. These values leave out spin–orbit coupling, which narrows the ground state's gap by 0.16 eV. Unless it is said below, a deep level stays put while those edges move, so its depth changes by that edge's shift.", "At a charge of 0, −1 and −2 the hole has a wide orbital made of the band's own states, so that hole's energy is counted from the valence-band top, and moves with it from r²SCAN to HSE06. It isn't clear whether one of its orbitals shifts with a band edge from r²SCAN to HSE06, which leaves its level (−2/−3) unsettled.", "At a charge of −3, its 4 nearest Te (at first 2.63 Å away) move about 0.15 Å inwards. At a charge of −2, with one unpaired electron and 41% of the atoms' spin on two Te and two Cu, its 4 nearest Te (at first 2.63 Å away) move about 0.15 Å inwards. At a charge of −1, with two unpaired electrons, its 4 nearest Te (at first 2.63 Å away) move about 0.15 Å inwards. At a charge of 0, with one unpaired electron, its 4 nearest Te (at first 2.63 Å away) move about 0.15 Å inwards.", "At a charge of −2 the defect can capture an electron from the conduction-band bottom, which frees 1.37 eV. Its luminescence isn't settled, since its level (−2/−3) turns on whether one of its orbitals moves with a band edge, which is in doubt, so these numbers are only for information. The atoms then move, by 1.1 amu^½ Å in mass-weighted distance, and give 0.08 eV to phonons, so the emission peaks at 1.29 eV. Of that relaxation, 0.05 eV is the correction for the cell's size, mostly for the ions' polarisation beyond it. The motion and its forces are only those within the cell. They relax too little within the cell for the phonons' energy to be told from noise, but by a classical estimate the band is 0.15 eV wide at half its height at 300 K. As it came, that energy is 27 meV, for a Huang–Rhys factor of 3.1, which is only for information. The two states' parabolas cross 5.1 eV up, which is the classical barrier to capture without light. Any error in HSE06's gap passes into these energies.", "These numbers aren't settled, and are only for information. With the Fermi level at the valence-band top, the formation energy came out at 2.39 eV at a charge of 0, 2.55 eV at −1 and 3.02 eV at −2. Counted from the valence-band top, the runs put the level (0/−1) at 0.16 eV, the level (−1/−2) at 0.46 eV and the level (−2/−3) at 0.89 eV.", "With the Fermi level at the valence-band top, the formation energy is 2.59 eV at a charge of +1. By these runs that charge is never stable, and in a larger cell the defect may not keep it.", "With the Fermi level less than 0.96 eV below the conduction-band bottom its energy is below zero, so it would form until it had pushed the Fermi level back.", "The size correction reaches 2.1 eV, so the energy at a charge of −3 is less sure. Each charge's spin was chosen at a k-point that splits degenerate levels, and in PBEsol unless another came close there, so a higher one may be the true one."]}, "run_times": {"this_property": ["Our DFT code, r²SCAN single point, 2 runs (8 atoms): 8 s (75 k-points) and 12 s (200 k-points) on 4 vCPUs (AMD EPYC).", "Our DFT code, r²SCAN single point with band energies, 3 runs (8 atoms): from 6 s (5×5×5 k-mesh, bands at 4 k-points) to 10 s (75 k-points, bands at 49 k-points) on 4 vCPUs (AMD EPYC), summing to 23 s.", "Our DFT code, HSE06 single point with band energies (8 atoms, 75 k-points, bands at 4 k-points): 73 s on 16 vCPUs (AMD EPYC).", "Our DFT code, r²SCAN DFPT Γ-point phonons, permittivity and Born charges with their ground state (8 atoms, 75 k-points, 7×7×7 k-mesh for the density and further k-points of its own for the field's response): 46 s on 16 vCPUs (AMD EPYC).", "pydefect, finite-size charge corrections, 28 runs: 2 to 3 s each on 4 vCPUs (Intel Xeon), summing to 57 s.", "Its runs, timed or not, include those on the perfect crystal, and any on an element, but not those behind its hull of competing phases."]}}